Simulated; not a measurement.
{"formula": "GaSi64", "space_group": "P-43m", "property": "surface energy and work function", "of": {"face": "(1 1 0)", "terminations": ["16 Si, with 16 Si at 1.92 Å and 16 Si at 3.84 Å beneath it as cut", "GaSi16, with 16 Si at 1.94 Å beneath it as cut"]}, "method": {"name": "r²SCAN on a slab", "program": "dft", "known_error": "In our r²SCAN tests, work functions were 0.2 eV too low on average and up to 0.7 (37 faces of 16 crystals), and five elements' mean surface energies within 21% of measurement; compounds' are untested."}, "notes": ["The surface stress is rough: in our test on one face of a metal, it went from 0.8 to 1.9 N/m with the mesh and the thickness.", "The cut breaks 9.5 Si–Si (2.35 to 2.43 Å) and 1.8 Ga–Si (2.49 to 2.78 Å) bonds per nm², for the two new faces together.", "The slab's two sides differ, so its energy and stress are their means, and any pair of numbers is in the order of the terminations.", "The slab is bare and stoichiometric. A learned potential (PET-OMat) chose its cut and starting positions, from which r²SCAN relaxed it, with its middle held. A reconstruction may have been missed, and no other thickness was tried."], "values": {"mean_surface_energy_J_per_m2": 1.51, "work_function_eV": [5.11, 4.86], "mean_tensile_surface_stress_averaged_over_directions_N_per_m": 0.4, "outer_atoms_move_out_from_slab_middle_A": [{"Si": {"least": -0.55, "greatest": 0.2}}, {"Ga": 0.76, "Si": {"least": -0.57, "greatest": 0.19}}]}, "structure": {"cell": {"a": 10.92}, "sites": [["Ga", "1a", 0, 0, 0], ["Si", "4e", 0.1314, 0.1314, 0.1314], ["Si", "4e", 0.2556, 0.2556, 0.2556], ["Si", "4e", 0.625, 0.625, 0.625], ["Si", "4e", 0.7498, 0.7498, 0.7498], ["Si", "6f", 0.2545, 0, 0], ["Si", "6g", 0.2503, 0.5, 0.5], ["Si", "12h", 0.2504, 0.5, 0], ["Si", "12i", 0.1261, 0.1261, 0.6238], ["Si", "12i", 0.3763, 0.3763, 0.1246]], "relaxed_in": "r²SCAN", "starting_structure": "a calculated one from the Open Quantum Materials Database", "slab": {"atoms": 130, "thickness_A": 15.4, "surface_cell": {"a": 10.92, "b": 15.44, "gamma": 90.0}}}, "ground_state": {"method": "r²SCAN", "program": "dft", "energy_above_hull_meV_per_atom": 48, "magnetic_order": "none"}, "notes_on_the_results": {"notes": ["Another cut of this face gives 1.57 J/m², as the mean of its two sides.", "The remaining notes are on the crystal's structure and ground state.", "The ground state's Fermi level lies about 0.2 eV above a gap of about 0.7 eV, with 1 electron between them for every 65 atoms."]}, "run_times": {"this_property": ["The learned potential PET-OMat, first guess at the structure, which DFT may not use (65 atoms): 7 s on 4 vCPUs (Intel Xeon).", "The learned potential PET-OMat, screening and relaxations of candidate slabs, 6 runs: from 9 s (at most 112 atoms) to 6.9 min (at most 200 atoms, 6 faces) on 16 vCPUs, summing to 13 min.", "r²SCAN relaxation in a fixed cell, 6 runs (cell with vacuum): from 82 s (130 atoms, 9 k-points, 8 steps) to 5.2 min (130 atoms, 12 k-points, 8 steps) on 16 vCPUs, summing to 18 min.", "r²SCAN single point, 5 runs (cell with vacuum): from 61 s (65 atoms, 25 k-points) to 4.0 min (130 atoms, 20 k-points) on 16 vCPUs (Intel Xeon), summing to 9.5 min.", "r²SCAN single point, 4 runs: from 5 s (65 atoms, 150 k-points) to 7 s (65 atoms, 180 k-points) on one H100 GPU, summing to 24 s.", "Together these used 11 vCPU-hours and 24 s of an H100.", "These runs were for 6 cuts of its faces together."]}}